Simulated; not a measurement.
{"property": "hyperfine couplings of a paramagnetic defect, as ESR and ENDOR would see them", "host": "wurtzite AlN", "formula": "AlN", "defect": "Mg on a site of Al next to Y on a site of Al", "symbol": "Mg_Al–Y_Al", "charge": 0, "spin_S": "1/2", "method": "Every coupling is calculated by DFT, and not measured, in the plane-wave PAW program VASP 6.6.1 (a patched build), with the tensors as in Szász, Hornos, Marsman and Gali (Phys. Rev. B 88, 075202). Each is under its method's name: the screened hybrid HSE06; DD-PBE0, an unscreened hybrid with a share of 1/ε∞ = 0.236 of exact exchange (with ε∞ from r²SCAN in our DFT code); the meta-GGA r²SCAN; or the GGA PBEsol. With less exact exchange a trapped carrier tends to spread further. The cell has 160 sites, on r²SCAN's lattice from our DFT code, with the Γ point alone, a cutoff of 405 eV and the PAW files Al_GW, Mg_pv, N and Y_sv. The starting structure and the spin came from an earlier search over sites, shapes and spins, in r²SCAN and HSE06 in our DFT code. HSE06 relaxed it at that spin, aiming at forces under 0.05 eV/Å. Each method was then made self-consistent at that one structure and spin, from HSE06's orbitals. To show the one k-point's error, which is probably smaller in the hybrids, PBEsol was also run on a 2×2×2 Monkhorst–Pack mesh. The contact term includes VASP's perturbative term for the core's polarisation at N, which VASP finds with a GGA's potential in every method. It leaves out the frozen core's polarisation at Al, Mg and Y. The calculation is scalar-relativistic, with no spin–orbit coupling, and so has no g shift and no orbital term. It has no vibrations either. Nuclear spins, moments and abundances are from EasySpin's table, after Stone (IAEA INDC(NDS)-0658 and 0650).", "lab_check": "For nuclei other than transition-metal guests' own, the method passed its check against 73 measured couplings of 45 centres: HSE06's median error in a coupling's size was 7%, with 65 within 30%. DD-PBE0's was 7%, r²SCAN's 10% and PBEsol's 19%. HSE06's median error in 16 measured quadrupole couplings' sizes was 8%, and 58 of 71 centres had the point group of their source's model. Signs weren't checked, and many of the measured values were read from abstracts or from others' tables. Another 8 measured centres have no finished calculation.", "known_error": "In tests in HSE06 on a few centres, the largest coupling of the atom with the most spin changed by up to 7% in a cell twice as large (5 centres, in SiC, AlN, Si₃N₄ and HfO₂), by up to 3% with a higher cutoff and finer grids (9 centres), and by under 1% when relaxed further (10). In the first two of those tests, weaker couplings changed by up to 11% and 6%. All of those were at the Γ point. For five more centres in smaller cells of InGaZnO₄, In₂O₃ and ZnO, three of them at a mean-value point, the higher cutoff and finer grids changed none by over 4%. In narrower gaps the spin reaches further, and the errors are larger: for Se⁺ in Si, in PBEsol, 512 sites on a mesh changed the nearest Si's coupling by about 20%, and a weaker one by over a factor of two. Each PAW file was tested on a few small radicals or free ions, against all-electron X2C in PySCF in the same functional, with the coupling's operator by our own code. Each isotope below has VASP's error in a for the worst test with s-like spin, and for the worst with pure p or d spin, whose a comes from polarisation alone, where there was such a test. Those errors are percentages of the all-electron HSE06 value, and a positive one lies on the side away from zero. With p or d spin, much of r²SCAN's and PBEsol's difference from HSE06 in a is this error in the core's treatment, so b and the atoms' spins compare the functionals more fairly. The field gradients weren't tested in that way. Quadrupole couplings of B, Zn, Ga, Ge and In may be somewhat off. Searching 61 defects again, with three times the random moves, found a lower state at 7 of their 183 stable charges (4%).", "definitions": "Couplings are for H = S·A·I, with the state's whole spin S, and include the sign of the isotope's magnetic moment. The isotropic part a is the contact term. The axial part b is half of the dipolar principal value of largest size, so an axial tensor has a + 2b along its axis and a − b across it. At g = 2, 28.0 MHz splits a line by 1 mT. Vzz is the electric field gradient's principal value of largest size, and η is |Vxx − Vyy|/|Vzz|. In the methods other than HSE06, b and Vzz are from the principal values whose axes lie nearest to HSE06's. An atom's spin is the net spin, in electrons, of all the space that is nearer to it than to any other atom, so a vacancy's is shared among its neighbours. The parts by angular momentum are those within its PAW sphere, which misses much of a diffuse orbital and can take in some of a neighbour's. Places are in Å from the defect's middle. They and the axes are in the Cartesian frame of the primitive cell below. A small v is a vacancy.", "notes": ["The quadrupole coupling of Al may be somewhat too small, through its PAW file."], "structure_in_HSE06": {"in_words": "One Mg lies on a 4-fold site of Al, with 4 N at 1.98 to 2.12 Å. One Y lies on a 4-fold site of Al, with 5 N at 2.14 to 2.81 Å. Those two atoms are 3.08 Å apart.", "atoms_as_element_x_y_z_spin": ["Mg 0.77 0.45 -1.26 0.00", "Y -0.77 -0.45 1.26 0.05", "N 2.41 -0.57 -1.68 0.03", "N 0.72 2.39 -1.68 0.03", "N -0.96 -0.56 -1.55 0.00", "N 1.08 0.62 0.84 0.71", "N -2.61 0.53 0.78 0.02", "N -0.85 -2.54 0.78 0.02", "N -0.83 -0.48 3.48 0.00"]}, "spin_on_all_atoms_by_element": {"HSE06": {"Al": 0.0, "Mg": 0.0, "N": 0.95, "Y": 0.05}, "DD-PBE0": {"Al": 0.0, "Mg": 0.0, "N": 0.95, "Y": 0.05}, "r²SCAN": {"Al": 0.0, "Mg": 0.0, "N": 0.96, "Y": 0.04}, "PBEsol": {"Al": 0.02, "Mg": 0.0, "N": 0.94, "Y": 0.04}, "PBEsol on the mesh": {"Al": 0.02, "Mg": 0.0, "N": 0.94, "Y": 0.04}}, "isotopes": {"⁸⁹Y": {"I": "1/2", "γ/2π_MHz/T": -2.095, "natural_abundance_percent": 100.0, "tests_on_radicals": {"with pure d spin": "none", "with s-like spin": {"all_electron_a_in_HSE06_MHz": -782, "VASP's_error_percent": {"HSE06": 3, "r²SCAN": 4, "PBEsol": 3}}, "VASP's_error_in_b_in_HSE06_percent": 8}}, "²⁵Mg": {"I": "5/2", "γ/2π_MHz/T": -2.608, "Q_barn": 0.199, "natural_abundance_percent": 10.0, "tests_on_radicals": {"with s-like spin": {"all_electron_a_in_HSE06_MHz": -177, "VASP's_error_percent": {"HSE06": 0, "r²SCAN": -6, "PBEsol": 0}}, "VASP's_error_in_b_in_HSE06_percent": 1}}, "¹⁴N": {"I": "1", "γ/2π_MHz/T": 3.078, "Q_barn": 0.02044, "natural_abundance_percent": 99.632, "tests_on_radicals": {"with s-like spin": {"all_electron_a_in_HSE06_MHz": 127, "VASP's_error_percent": {"HSE06": 2, "r²SCAN": 13, "PBEsol": 5}}, "with pure p spin": {"all_electron_a_in_HSE06_MHz": 26.2, "VASP's_error_percent": {"HSE06": 6, "r²SCAN": 67, "PBEsol": 22}}, "VASP's_error_in_b_in_HSE06_percent": 3}}, "²⁷Al": {"I": "5/2", "γ/2π_MHz/T": 11.103, "Q_barn": 0.1466, "natural_abundance_percent": 100.0, "tests_on_radicals": {"with s-like spin": {"all_electron_a_in_HSE06_MHz": 640, "VASP's_error_percent": {"HSE06": -1, "r²SCAN": -5, "PBEsol": 0}}, "with pure p spin": {"all_electron_a_in_HSE06_MHz": -118, "VASP's_error_percent": {"HSE06": 4, "r²SCAN": 11, "PBEsol": -4}}, "VASP's_error_in_b_in_HSE06_percent": 0}}}, "about_the_shells": "No symmetry was imposed on the runs. The approximate point group has those of the crystal's operations that keep the nearby atoms within 0.07 Å (0.2 Å in a flexible network, if its bonds match), and the main spins and their couplings within 15%, in HSE06 or on a mesh if one was run. Spins and tensors are averaged over it, since the supercell and its k-point often have less symmetry than the defect. Where they split like nuclei by more than that, the group found is too low. A shell is the nuclei of one element that lie about as far from the defect's middle and whose principal values match within about 5% of the largest, by symmetry or by chance. Its values are their mean, and its place, neighbours and axis are those of one of them. Only the defect's own atoms, those with the most spin and the most strongly coupled are given, and none that lies nearly as close to the defect's image in the next cell. The values are for one frozen structure, whose spin can be gathered on fewer atoms than ESR finds. A real centre that hops or tunnels between like distortions shows their average, and one on another of the host's sites may differ.", "approximate_point_group": "Cs", "shells": [{"nucleus": "⁸⁹Y", "count": 1, "role": "the defect's own", "place_Å": "-0.77 -0.45 1.26", "from_the_nearest_atom_with_the_most_spin_Å": 2.17, "neighbours": "5 N at 2.14 to 2.81 Å", "spin_on_each_atom": {"HSE06": 0.049, "DD-PBE0": 0.049, "r²SCAN": 0.044, "PBEsol": 0.042, "PBEsol on the mesh": 0.041}, "spin_in_its_sphere_in_HSE06": {"s": 0.003, "p": 0.063, "d": 0.059, "f": 0.008}, "isotropic_a_MHz": {"HSE06": -23.5, "DD-PBE0": -23.0, "PBEsol": 2.16, "PBEsol on the mesh": -2.16}, "axial_b_MHz": {"HSE06": -13.2, "DD-PBE0": -13.2, "r²SCAN": -12.9, "PBEsol": -11.4, "PBEsol on the mesh": -11.2}, "principal_values_in_HSE06_MHz": [-50.0, -10.8, -9.79], "axis_of_b_in_HSE06": "0.87 0.50 0.01"}, {"nucleus": "²⁵Mg", "count": 1, "role": "the defect's own", "place_Å": "0.77 0.45 -1.26", "from_the_nearest_atom_with_the_most_spin_Å": 2.12, "neighbours": "4 N at 1.98 to 2.12 Å", "spin_on_each_atom": {"HSE06": 0.001, "DD-PBE0": 0.001, "r²SCAN": 0.001, "PBEsol": 0.004, "PBEsol on the mesh": 0.004}, "spin_in_its_sphere_in_HSE06": {"s": -0.002, "d": 0.002}, "isotropic_a_MHz": {"HSE06": 4.13, "DD-PBE0": 4.1, "r²SCAN": 3.65, "PBEsol": 2.33, "PBEsol on the mesh": 2.25}, "axial_b_MHz": {"HSE06": -0.52, "DD-PBE0": -0.51, "r²SCAN": -0.43, "PBEsol": -0.4, "PBEsol on the mesh": -0.41}, "principal_values_in_HSE06_MHz": [4.66, 4.64, 3.1], "axis_of_b_in_HSE06": "0.12 0.07 0.99", "quadrupole_coupling_eQVzz/h_MHz": {"HSE06": 15.5, "DD-PBE0": 15.4, "r²SCAN": 14.9, "PBEsol": 13.0, "PBEsol on the mesh": 13.1}, "η_in_HSE06": 0.29}, {"nucleus": "¹⁴N", "count": 1, "role": "the one with the most spin in HSE06", "place_Å": "1.08 0.62 0.84", "neighbours": "2 Al at 1.87 to 1.88 Å, 1 Mg at 2.12 Å and 1 Y at 2.17 Å", "spin_on_each_atom": {"HSE06": 0.714, "DD-PBE0": 0.71, "r²SCAN": 0.629, "PBEsol": 0.486, "PBEsol on the mesh": 0.492}, "spin_in_its_sphere_in_HSE06": {"s": 0.017, "p": 0.469}, "isotropic_a_MHz": {"HSE06": 23.1, "DD-PBE0": 22.4, "r²SCAN": 39.0, "PBEsol": 15.0, "PBEsol on the mesh": 15.1}, "core's_part_of_a_in_HSE06_MHz": -33.5, "axial_b_MHz": {"HSE06": 33.6, "DD-PBE0": 33.5, "r²SCAN": 30.4, "PBEsol": 22.7, "PBEsol on the mesh": 22.9}, "principal_values_in_HSE06_MHz": [90.3, -10.7, -10.3], "axis_of_b_in_HSE06": "0.72 0.42 -0.55", "quadrupole_coupling_eQVzz/h_MHz": {"HSE06": 5.28, "DD-PBE0": 5.26, "r²SCAN": 4.57, "PBEsol": 3.31, "PBEsol on the mesh": 3.36}, "η_in_HSE06": 0.19}, {"nucleus": "²⁷Al", "count": 2, "place_Å": "2.41 -0.52 1.49", "from_the_nearest_atom_with_the_most_spin_Å": 1.87, "neighbours": "4 N at 1.85 to 1.88 Å", "spin_on_each_atom": {"HSE06": -0.004, "DD-PBE0": -0.004, "r²SCAN": -0.005, "PBEsol": -0.001, "PBEsol on the mesh": -0.001}, "spin_in_its_sphere_in_HSE06": {"s": -0.003, "p": -0.006, "d": 0.003}, "isotropic_a_MHz": {"HSE06": -26.3, "DD-PBE0": -26.1, "r²SCAN": -24.0, "PBEsol": -17.2, "PBEsol on the mesh": -17.3}, "axial_b_MHz": {"HSE06": 0.78, "DD-PBE0": 0.78, "r²SCAN": 0.49, "PBEsol": 0.44, "PBEsol on the mesh": 0.44}, "principal_values_in_HSE06_MHz": [-27.5, -26.7, -24.7], "axis_of_b_in_HSE06": "0.70 -0.62 0.35", "quadrupole_coupling_eQVzz/h_MHz": {"HSE06": -5.21, "DD-PBE0": -5.21, "r²SCAN": -4.75, "PBEsol": -4.45, "PBEsol on the mesh": -4.4}, "η_in_HSE06": 0.89}, {"nucleus": "¹⁴N", "count": 2, "place_Å": "3.87 0.42 0.85", "from_the_nearest_atom_with_the_most_spin_Å": 2.8, "neighbours": "4 Al at 1.85 to 1.91 Å", "spin_on_each_atom": {"HSE06": 0.044, "DD-PBE0": 0.045, "r²SCAN": 0.046, "PBEsol": 0.047, "PBEsol on the mesh": 0.046}, "spin_in_its_sphere_in_HSE06": {"s": 0.002, "p": 0.034}, "isotropic_a_MHz": {"HSE06": 2.42, "DD-PBE0": 2.35, "r²SCAN": 2.97, "PBEsol": 0.98, "PBEsol on the mesh": 1.14}, "core's_part_of_a_in_HSE06_MHz": -2.48, "axial_b_MHz": {"HSE06": 2.63, "DD-PBE0": 2.65, "r²SCAN": 2.72, "PBEsol": 2.54, "PBEsol on the mesh": 2.48}, "principal_values_in_HSE06_MHz": [7.68, -0.22, -0.21], "axis_of_b_in_HSE06": "1.00 -0.06 0.02", "quadrupole_coupling_eQVzz/h_MHz": {"HSE06": 0.12, "DD-PBE0": 0.12, "r²SCAN": 0.14, "PBEsol": 0.16, "PBEsol on the mesh": 0.17}, "η_in_HSE06": 0.16}, {"nucleus": "¹⁴N", "count": 2, "place_Å": "2.41 -0.57 -1.68", "from_the_nearest_atom_with_the_most_spin_Å": 3.09, "neighbours": "3 Al at 1.84 to 1.86 Å and 1 Mg at 1.98 Å", "spin_on_each_atom": {"HSE06": 0.029, "DD-PBE0": 0.03, "r²SCAN": 0.042, "PBEsol": 0.058, "PBEsol on the mesh": 0.059}, "spin_in_its_sphere_in_HSE06": {"s": 0.001, "p": 0.021}, "isotropic_a_MHz": {"HSE06": 1.24, "DD-PBE0": 1.19, "r²SCAN": 2.23, "PBEsol": 1.13, "PBEsol on the mesh": 1.09}, "core's_part_of_a_in_HSE06_MHz": -1.55, "axial_b_MHz": {"HSE06": 1.69, "DD-PBE0": 1.7, "r²SCAN": 2.28, "PBEsol": 2.88, "PBEsol on the mesh": 2.92}, "principal_values_in_HSE06_MHz": [4.61, -0.46, -0.44], "axis_of_b_in_HSE06": "-0.57 0.47 0.68", "quadrupole_coupling_eQVzz/h_MHz": {"HSE06": -0.54, "DD-PBE0": -0.54, "r²SCAN": -0.45, "PBEsol": -0.3, "PBEsol on the mesh": -0.31}, "η_in_HSE06": 0.3}, {"nucleus": "²⁷Al", "count": 2, "place_Å": "2.29 4.93 1.46", "from_the_nearest_atom_with_the_most_spin_Å": 4.52, "neighbours": "4 N at 1.87 to 1.90 Å", "spin_on_each_atom": {"HSE06": 0.004, "DD-PBE0": 0.004, "r²SCAN": 0.004, "PBEsol": 0.004, "PBEsol on the mesh": 0.004}, "spin_in_its_sphere_in_HSE06": {"p": 0.003, "d": 0.001}, "isotropic_a_MHz": {"HSE06": 1.2, "DD-PBE0": 1.31, "r²SCAN": 0.97, "PBEsol": -0.4, "PBEsol on the mesh": 1.25}, "axial_b_MHz": {"HSE06": 1.33, "DD-PBE0": 1.34, "r²SCAN": 1.36, "PBEsol": 1.31, "PBEsol on the mesh": 1.25}, "principal_values_in_HSE06_MHz": [3.86, -0.14, -0.12], "axis_of_b_in_HSE06": "0.00 0.95 0.30", "quadrupole_coupling_eQVzz/h_MHz": {"HSE06": -2.22, "DD-PBE0": -2.22, "r²SCAN": -2.09, "PBEsol": -1.97, "PBEsol on the mesh": -1.92}, "η_in_HSE06": 0.95}, {"nucleus": "¹⁴N", "count": 2, "place_Å": "-0.85 -2.54 0.78", "from_the_nearest_atom_with_the_most_spin_Å": 3.7, "neighbours": "3 Al at 1.85 to 1.88 Å and 1 Y at 2.14 Å", "spin_on_each_atom": {"HSE06": 0.021, "DD-PBE0": 0.021, "r²SCAN": 0.032, "PBEsol": 0.045, "PBEsol on the mesh": 0.042}, "spin_in_its_sphere_in_HSE06": {"s": 0.001, "p": 0.015}, "isotropic_a_MHz": {"HSE06": 0.7, "DD-PBE0": 0.68, "r²SCAN": 1.61, "PBEsol": 0.75, "PBEsol on the mesh": 0.88}, "core's_part_of_a_in_HSE06_MHz": -1.16, "axial_b_MHz": {"HSE06": 1.16, "DD-PBE0": 1.17, "r²SCAN": 1.69, "PBEsol": 2.16, "PBEsol on the mesh": 1.97}, "principal_values_in_HSE06_MHz": [3.01, -0.57, -0.35], "axis_of_b_in_HSE06": "-0.48 0.84 0.28", "quadrupole_coupling_eQVzz/h_MHz": {"HSE06": -1.05, "DD-PBE0": -1.05, "r²SCAN": -0.99, "PBEsol": -0.88, "PBEsol on the mesh": -0.94}, "η_in_HSE06": 0.06}], "agreement_between_methods": {"about": "Each is against HSE06. The overlap is 1 − Σ|s − s′|/Σ(|s| + |s′|) over all atoms, and is 1 where their spins are the same. The counts and the mean are over the shells above that have a principal value of 5 MHz or more in HSE06, and the mean is of the changes' sizes, in the principal value whose axis lies nearest to that of HSE06's largest. DD-PBE0 has nearly HSE06's share of exact exchange in this host, so their agreement is little test.", "DD-PBE0": {"overlap_of_the_atoms'_spins": 1.0, "shells_with_the_same_sign_of_a": "4 of 4", "same_strongest_shell": true, "mean_change_in_the_largest_principal_value_percent": 1}, "r²SCAN": {"overlap_of_the_atoms'_spins": 0.91, "shells_with_the_same_sign_of_a": "4 of 4", "same_strongest_shell": true, "mean_change_in_the_largest_principal_value_percent": 13}, "PBEsol": {"overlap_of_the_atoms'_spins": 0.77, "shells_with_the_same_sign_of_a": "3 of 4", "same_strongest_shell": true, "mean_change_in_the_largest_principal_value_percent": 37}}, "host_crystal": {"space_group": "P6_3mc", "primitive_cell_Å": ["3.1071 0.0000 0.0000", "-1.5536 2.6908 0.0000", "0.0000 0.0000 4.9789"], "supercell_matrix": [[-4, 0, 0], [1, -2, 2], [2, 5, 0]], "nearest_image_Å": 12.4}, "run_times": ["a rough start in PBEsol or PBEsol+U, an HSE06 relaxation, and the couplings in HSE06 and then in the three other methods, and in PBEsol on a mesh, in VASP (160 atoms): 2,647 s on 16 vCPUs (AMD EPYC)."]}